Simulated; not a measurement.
{"formula": "Cu2InGaS4", "space_group": "I-4", "property": "point defect", "of": {"defect": "Cu vacancy", "site": ["Cu", "2a", 0, 0, 0]}, "method": {"name": "DD-RSH-CAM supercell at one k-point, with the atoms held where r²SCAN left them after a search in PBEsol, and corrected for its size", "program": "VASP 6.6.1, with our DFT code for the band gap and the permittivities, and pydefect 0.10.1 for the correction", "known_error": "This sort of defect wasn't checked systematically, but donors' levels deeper than 0.1 eV were 0.4 eV from measured ones on average, and anion vacancies' 0.2 eV."}, "notes": ["The remaining notes are on the crystal's structure and ground state.", "r²SCAN puts Cu's and Ag's filled d levels too high, so such a compound's gap is typically 0.6 to 1.1 eV too narrow, and can close."], "structure": {"cell": {"a": 5.416, "c": 10.839}, "sites": [["Cu", "2a", 0, 0, 0], ["Cu", "2c", 0, 0.5, 0.25], ["In", "2b", 0, 0, 0.5], ["Ga", "2d", 0, 0.5, 0.75], ["S", "8g", 0.2342, 0.2363, 0.8685]], "relaxed_in": "r²SCAN", "starting_structure": "a calculated one from the Open Quantum Materials Database"}, "values": {"host_band_gap_eV": 2.24, "stable_charges": [0, -1], "transition_levels": [{"charges": "0/-1", "above_valence_band_eV": 0.75, "below_conduction_band_eV": 1.49}]}, "ground_state": {"method": "r²SCAN", "program": "our DFT code", "energy_above_hull_meV_per_atom": 4, "magnetic_order": "none"}, "notes_on_the_results": {"notes": ["Charges from +1 to −1 were calculated, in a supercell of 48 atoms whose images lie 10.1 Å apart. There, at one mean-value k-point, away from Γ, VASP relaxed seven defect structures with PBEsol, and then, with r²SCAN, the best at each charge that the defect held. A relaxation stops, often at its first step in the second functional, once it is predicted to gain under 4 meV more in the first or 8 meV in the second, and that gain is counted. One that runs out of steps may have up to 50 meV left. The size correction (after Kumagai and Oba) uses a static permittivity of 10.3 to 10.9 by axis. Of two sites it is on the one that is lowest at a charge of −1, by 0.00 eV in PBEsol. Its other charges were started only there, and on another site its levels may differ.", "VASP then ran DD-RSH-CAM on two of the defect's structures and on the perfect cell, with the atoms held. Those are the states that were stable in r²SCAN or might become so, and the hybrid hasn't tested any other charge. The valence-band top is the perfect cell's highest level, moved by r²SCAN's step from its k-point to the true top, and the gap of 2.2 eV is DD-RSH-CAM's by our DFT code. DD-RSH-CAM's share of exact exchange falls from 100% at short range to 13% at long range, which is the inverse of the crystal's electronic permittivity, and is half way between at 0.4 Å. In our tests DD-RSH-CAM gives Cu₂O its measured gap, but makes those of CuCl, CuBr and CuI 0.5 to 0.8 eV too wide.", "As the Fermi level rises through the gap, the defect's charge goes from 0 to −1. (0/−1) lies 0.75 eV above the valence-band top and 1.49 eV below the conduction-band bottom. No positive state was found to be stable in the gap.", "Counting from the valence-band top, the study from r²SCAN's energies, in HSE06's gap of 1.7 eV, has (0/−1) shallow, about 0.079 eV from the valence-band top by a hydrogen-like model.", "At a charge of −1, its 4 nearest S (at first 2.30 Å away) move about 0.05 Å inwards. At a charge of 0, with one unpaired electron and 89% of the atoms' spin on one Cu, its 4 nearest S (at first 2.30 Å away) move about 0.05 Å inwards."]}, "run_times": {"this_property": ["Our DFT code, r²SCAN DFPT permittivity and Born charges with their ground state (8 atoms, 245 k-points, further k-points of its own for the field's response): 41 s on 16 vCPUs (AMD EPYC).", "Our DFT code, RPA@r²SCAN dielectric matrix at one q-point with its ground state (8 atoms, 4 k-points, 663 empty bands, 150 eV screening cutoff): 10 s on 16 vCPUs (AMD EPYC).", "Our DFT code, DD-RSH-CAM single point (8 atoms, 5×5×5 k-mesh): 66 s on 16 vCPUs (AMD EPYC).", "Our DFT code, r²SCAN single point (8 atoms, 75 k-points): 11 s on 4 vCPUs (AMD EPYC).", "Our DFT code, HSE06 single point (8 atoms, 5×5×5 k-mesh): 37 s on 16 vCPUs (AMD EPYC).", "Our DFT code, r²SCAN single point with band energies (8 atoms, 128 k-points, bands at 4 k-points): 14 s on 4 vCPUs (AMD EPYC).", "Our DFT code, r²SCAN DFPT Γ-point phonons, permittivity and Born charges with their ground state (8 atoms, 245 k-points, further k-points of its own for the field's response): 67 s on 16 vCPUs (AMD EPYC).", "pydefect, finite-size charge corrections, 7 runs: 2 to 4 s each on 4 vCPUs (AMD EPYC), summing to 22 s.", "Its runs, timed or not, include those on the perfect crystal, and the semilocal search for the defect's structures."]}}